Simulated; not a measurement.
{"formula": "La3Au", "space_group": "Pnma", "property": "orbital make-up of the electronic states", "method": {"name": "r²SCAN, with Löwdin's projections of the states", "program": "our DFT code", "known_error": "In our tests on 61 crystals, our DFT code and VASP agreed within 0.05 eV on a centre and 1 point on a share nine times in ten, but another choice of orbitals often changes a share by 10 to 60% of itself, and typically moves a centre by 0.1 eV, or by 0.3 for an early metal's d and 0.7 for a metal's p."}, "notes": ["Our DFT code projects the states on free atoms' orbitals, made orthogonal by Löwdin's method, and our own script averages over energy, so counts and shares are approximate.", "A shell's centre is the mean energy of the middle 80% of its filled states, over all its element's atoms, and its marks are the means around their 10% and 90% points. Its count includes its share of the bonds, so a formally empty shell has one too.", "Energies are from the Fermi level, and states are counted down to −12 eV, or −17 for La 5d. A shell may have gaps between its marks, so its centre is a mean and needn't be a level. Weight in a distant band can pull a mark far out, and the centre too.", "Densities of states are of both spins, and are converged to about 5%, except beside narrow peaks and in dips. Those at the Fermi level are averaged over about 0.1 eV, so beside a steep edge they take in its tail.", "The rest of the states lies in shells that aren't named, such as most elements' outer s, or in no orbital, as between the atoms. Most metals' empty p shells aren't projected on, so their neighbours' counts and shares take in part of that weight.", "The d shell of La is wide enough to take in part of the neighbours' states, so its weight in the filled states and at the Fermi level can be too high.", "The f shell of La is empty in the free atom, so its count is mixed in from other states, and its weight in the filled states and at the Fermi level depends much on the projection.", "These states are calculated without spin–orbit coupling, which would split Au 5d."], "caution": "The crystal's structure or ground state is in some doubt; see the notes after the results.", "structure": {"cell": {"a": 7.386, "b": 10.58, "c": 6.918}, "sites": [["La", "4c", 0.0168, 0.25, 0.1409], ["La", "8d", 0.185, 0.0582, 0.6751], ["Au", "4c", 0.3882, 0.25, 0.9307]], "relaxed_in": "r²SCAN", "starting_structure": "a calculated one from the Alexandria database"}, "values": {"filled_shells": {"La 5d": {"electrons_per_atom": 2.2, "centre_eV": -1.18, "lower_mark_eV": -4.4, "upper_mark_eV": -0.2}, "La 4f": {"electrons_per_atom": 0.1, "centre_eV": -1.26, "lower_mark_eV": -5.1, "upper_mark_eV": -0.1}, "Au 5d": {"electrons_per_atom": 9.4, "centre_eV": -5.15, "lower_mark_eV": -5.3, "upper_mark_eV": -5.0}}, "states_at_the_fermi_level_per_eV_per_atom": 0.91, "mean_states_per_eV_per_atom_in_ranges_from_the_fermi_level": {"−1.5 to 0 eV": 1.06, "−0.3 to 0 eV": 1.08, "0 to 0.3 eV": 1.04, "0 to 1.5 eV": 1.7}, "shares_at_the_fermi_level_percent": {"La 5d": 75, "La 4f": 8, "Au 5d": 2, "the rest": 15}, "states_at_the_fermi_level_per_eV_per_atom_of_its_element": {"La 5d": 0.91, "La 4f": 0.1, "Au 5d": 0.057}}, "ground_state": {"method": "r²SCAN", "program": "our DFT code", "energy_above_hull_meV_per_atom": 17, "magnetic_order": "ferromagnetic", "kind_of_order_is_decided_in_this_method": false}, "notes_on_the_results": {"notes": ["Within 1.5 eV of the Fermi level the density of states, per eV and atom and averaged over about 0.1 eV, is highest (2.51) at the upper end of that range. Within 1.5 eV of the Fermi level it is lowest (0.82) at −1.25 eV.", "The remaining notes are on the crystal's structure and ground state.", "The magnetic order is undecided, since the lowest states are too close to rank with confidence. DFT often gives a metal weak moments that the real one lacks, so this one's may not be real."]}, "run_times": {"this_property": ["Our DFT code, r²SCAN single point with density of states, 2 runs (16 atoms, 100 k-points, 630-point k-mesh for the density of states, spin-polarised): 5.2 to 11 min each on 16 vCPUs (Intel Xeon)."]}}